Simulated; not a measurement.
{"material": "amorphous As₁₈Ge₁₅Se₆₇", "family": "infrared chalcogenide glasses", "design": {"base": "Se", "second": "Ge", "second_percent": 15, "third": "As", "third_percent": 18, "fourth": null, "fourth_percent": 0}, "nominal_atomic_percent": {"As": 18.0, "Ge": 15.0, "Se": 67.0}, "method": "One cell of this glass, which learned potentials quenched from the melt and DFT then relaxed. One cell's values scatter about the glass's. The melts were cooled under a load, which was chosen to bring six trial glasses near their measured densities. So fast a quench leaves more disorder than a real glass has, and the composition may really crystallise or unmix. VASP then calculated the cells in r²SCAN+rVV10 at one k-point, without spin. A cell counts as relaxed if no force is over 0.15 eV/Å. A learned potential proposes how the ions follow a strain or a field, and directions in which it slides are pinned. That can leave one cell's modulus a fifth too high. The moduli are Voigt's averages, an upper bound. Neighbours are counted within 0.4 Å of the sum of their covalent radii but not across four-membered rings, and their means are over the atoms. The mean bond length averages each kind of bond's median. The formation energy is from the elements' crystals and molecules, whose runs had their own cutoff and k-meshes, with no correction. The electrons' responses are plain r²SCAN's. The spectrum is of independent electrons on a finer mesh, with the empty bands raised by HSE06's shift. Tauc's line is fitted where α is 100,000 to 400,000 per cm. The index is at 1550 nm, from that spectrum alone. The index leaves out the defects' absorption, below the Tauc gap or under 0.25 eV in r²SCAN. A nearly gapless cell's index can be a fifth from the others'.", "check_against_measurements": {"summary": "Against measurements on chalcogenide films and glasses, this method's mean error, and its root-mean-square error in a change, were: density 3% low and 4% (32 cases, and 1 with no value); Young's modulus 14% low and 20% (32 cases); index 7% high and 11% (18 cases); dielectric constant κ 4% high and 24% (8 cases, and 2 with no value); Tauc gap 22% low and 29% (27 cases). Over amorphous materials of all sorts, they were 1% high and 2% for 50 bond lengths, and 1% high and 13% for 53 coordination numbers. Between like materials the Tauc gap did no better than predicting no change. There were too few cases to judge dielectric constant κ. No formation energy or thermal conductivity was compared.", "properties": {"density": {"bar": "met", "least_change_taken_as_resolved": "10%"}, "Young's modulus": {"bar": "missed, with an error in a change of 20%, against a bar of 13% and 44% for predicting no change", "least_change_taken_as_resolved": "22%"}, "refractive index": {"bar": "missed, with an error in a change of 11%, against a bar of 3.5% and 22% for predicting no change", "least_change_taken_as_resolved": "13%"}, "mean bond length": {"bar": "missed, with an error in a change of 2.7% among films, against a bar of 2% and 22% for predicting no change", "least_change_taken_as_resolved": "4%"}, "mean coordination number": {"bar": "missed, with an error in a change of 13% (15% among films), against a bar of 10% and 69% for predicting no change", "least_change_taken_as_resolved": "17%"}}, "failed": {"Tauc gap, between like materials": "an error in a change of 29%, against a bar of 9% and 24% for predicting no change"}}, "atoms_in_the_cell": {"As": 18, "Ge": 15, "Se": 67}, "density_g_per_cm3": 4.284, "youngs_modulus_gpa": 12.036, "mean_coordination": 2.48, "mean_bond_length_angstrom": 2.397, "formation_energy_ev_per_atom": -0.116, "static_dielectric_constant": 8.314, "refractive_index": 2.548, "tauc_gap_ev": 1.839, "bulk_modulus_gpa": 11.077, "shear_modulus_gpa": 4.563, "electronic_dielectric_constant": 6.365, "hse06_gap_between_levels_at_gamma_ev": 1.979, "failures": [], "structure_from_the_learned_potential": {"cubic_cell_side_angstrom": 14.432, "positions_angstrom": {"As": [[3.599, 7.911, 8.255], [14.141, 0.259, 6.279], [0.827, 11.113, 9.638], [11.194, 6.935, 14.298], [0.188, 11.507, 12.915], [10.049, 9.459, 7.16], [8.158, 12.408, 7.84], [7.062, 8.778, 9.391], [10.722, 5.75, 5.191], [12.46, 0.656, 8.996], [6.828, 4.445, 1.909], [0.87, 5.837, 0.411], [11.969, 10.064, 1.296], [2.476, 5.753, 10.782], [0.071, 12.208, 1.859], [8.896, 5.94, 14.11], [0.711, 4.608, 6.369], [13.813, 5.201, 12.091]], "Ge": [[4.31, 5.962, 0.716], [4.31, 3.652, 13.037], [11.725, 1.439, 13.944], [4.93, 9.605, 5.442], [0.224, 4.167, 3.259], [3.488, 11.189, 2.641], [11.216, 13.394, 2.274], [7.066, 1.147, 8.704], [6.153, 0.532, 14.186], [3.41, 12.836, 13.896], [8.698, 8.502, 12.151], [7.729, 4.646, 5.555], [11.381, 3.062, 11.365], [12.896, 7.621, 7.148], [2.891, 12.435, 7.239]], "Se": [[3.683, 3.625, 0.919], [3.45, 5.503, 8.593], [7.875, 3.373, 8.992], [5.66, 12.02, 3.183], [11.055, 2.593, 9.095], [4.932, 11.191, 7.219], [2.495, 3.438, 11.511], [10.858, 8.089, 1.997], [2.252, 4.376, 4.49], [1.343, 13.645, 13.135], [6.292, 3.517, 4.058], [2.016, 12.994, 3.042], [11.743, 0.34, 6.718], [4.935, 12.672, 12.079], [7.787, 1.542, 1.103], [3.239, 10.616, 0.353], [14.374, 7.294, 13.155], [11.881, 9.137, 5.628], [2.441, 12.946, 9.492], [5.25, 5.82, 12.948], [3.842, 1.822, 7.07], [13.287, 3.613, 5.106], [0.19, 2.506, 1.547], [1.756, 10.161, 11.702], [11.29, 10.161, 9.153], [7.762, 10.379, 11.077], [0.213, 1.503, 8.287], [3.021, 9.335, 4.051], [10.002, 0.547, 3.554], [7.62, 8.007, 14.199], [13.253, 1.773, 12.144], [13.457, 12.127, 10.901], [1.185, 11.154, 6.195], [8.506, 6.846, 5.172], [5.265, 7.526, 6.528], [11.511, 5.445, 11.47], [13.301, 13.744, 3.277], [13.818, 6.159, 2.3], [11.341, 13.561, 14.321], [6.838, 12.818, 13.465], [0.248, 5.61, 9.885], [9.746, 13.294, 9.456], [6.449, 4.552, 7.598], [9.162, 5.079, 1.915], [4.696, 1.139, 9.106], [13.08, 8.6, 9.327], [13.942, 10.049, 2.773], [4.809, 8.593, 10.231], [5.874, 6.65, 2.311], [7.862, 14.412, 2.894], [8.273, 6.932, 10.402], [11.338, 5.9, 7.516], [9.802, 3.534, 5.525], [7.658, 0.047, 6.682], [12.265, 2.835, 1.346], [11.011, 8.712, 12.671], [13.788, 12.378, 7.034], [7.975, 14.369, 10.547], [6.685, 10.036, 3.913], [10.281, 11.255, 2.552], [2.519, 7.411, 1.126], [3.04, 14.361, 5.822], [9.777, 2.373, 12.974], [9.7, 11.653, 6.198], [0.475, 7.023, 6.043], [5.988, 2.072, 12.378], [4.163, 0.121, 0.973]]}}, "structure_relaxed_by_dft": {"cubic_cell_side_angstrom": 14.416, "positions_angstrom": {"As": [[3.397, 7.446, 7.948], [14.374, 0.007, 6.606], [1.249, 10.991, 9.659], [11.021, 7.025, 14.155], [0.571, 11.449, 12.949], [9.978, 9.551, 7.389], [8.036, 12.599, 7.926], [6.943, 8.22, 9.112], [10.728, 5.833, 5.168], [12.374, 0.531, 9.071], [6.704, 4.626, 1.989], [0.747, 5.979, 0.277], [11.993, 10.175, 1.296], [2.29, 5.447, 10.552], [0.15, 12.312, 1.948], [8.668, 6.068, 14.075], [0.385, 4.634, 6.278], [13.584, 5.194, 12.117]], "Ge": [[4.118, 6.105, 0.738], [4.175, 3.693, 13.107], [11.609, 1.461, 13.908], [4.946, 9.176, 5.307], [0.079, 4.18, 3.118], [3.585, 11.298, 2.787], [11.266, 13.476, 2.386], [7.091, 1.384, 8.667], [6.322, 0.747, 14.261], [3.648, 12.974, 14.028], [8.535, 8.524, 11.981], [7.657, 4.901, 5.651], [11.206, 3.029, 11.267], [12.833, 7.69, 7.14], [3.242, 12.077, 7.06]], "Se": [[3.537, 3.761, 1.008], [3.054, 5.037, 8.281], [8.013, 3.545, 9.005], [5.741, 11.936, 3.653], [11.048, 2.516, 8.981], [5.002, 10.454, 7.293], [2.4, 3.254, 11.578], [10.785, 8.207, 1.89], [2.024, 4.336, 4.494], [1.576, 13.685, 13.191], [6.19, 3.754, 4.163], [2.08, 13.074, 3.204], [11.98, 0.281, 6.683], [5.171, 12.795, 12.211], [7.901, 1.799, 1.262], [3.594, 10.752, 0.5], [14.198, 7.365, 12.971], [11.686, 9.191, 5.705], [2.849, 12.805, 9.261], [5.011, 5.896, 12.939], [3.726, 1.452, 6.893], [13.019, 3.613, 4.871], [0.086, 2.59, 1.338], [2.255, 10.227, 11.81], [11.448, 10.373, 9.176], [7.55, 10.129, 10.533], [0.252, 1.286, 8.618], [2.966, 9.35, 4.005], [9.997, 0.545, 3.725], [7.435, 8.185, 14.064], [13.116, 1.802, 12.082], [13.894, 12.075, 10.883], [1.299, 11.003, 6.099], [8.531, 7.053, 5.244], [4.802, 6.909, 6.038], [11.316, 5.427, 11.355], [13.357, 13.834, 3.404], [13.68, 6.208, 2.184], [11.34, 13.587, 14.404], [7.074, 13.01, 13.577], [0.001, 5.26, 9.868], [9.597, 13.332, 9.627], [6.51, 4.843, 7.772], [9.006, 5.396, 1.95], [4.72, 1.422, 9.023], [13.061, 8.636, 9.332], [13.953, 10.107, 2.792], [4.715, 7.818, 9.956], [5.689, 6.832, 2.314], [7.88, 0.087, 2.913], [8.23, 6.694, 10.472], [11.414, 5.841, 7.487], [9.661, 3.675, 5.463], [7.914, 0.311, 6.724], [12.13, 2.95, 1.242], [10.839, 8.794, 12.525], [14.077, 12.093, 7.394], [7.773, 0.06, 10.551], [6.702, 9.804, 3.82], [10.336, 11.326, 2.628], [2.333, 7.597, 1.012], [4.364, 13.864, 5.869], [9.629, 2.313, 12.914], [9.576, 11.694, 6.333], [0.333, 7.054, 5.887], [6.005, 2.274, 12.467], [4.365, 0.288, 1.109]]}}, "run_times": ["melt and quench on a learned NEP in LAMMPS, and an anneal on PET-MAD-S 1.6, 6 runs (100 atoms): 683 to 737 s each on 4 vCPUs (Intel Xeon).", "r²SCAN+rVV10 relaxation in VASP, 6 runs (100 atoms): 588 to 6,858 s each on 16 vCPUs (AMD EPYC, Intel Xeon).", "r²SCAN response to a field in VASP, 4 runs (100 atoms): 1,568 to 2,649 s each on 16 vCPUs (AMD EPYC, Intel Xeon).", "r²SCAN+rVV10 force constants in VASP, 4 runs (100 atoms): 384 to 619 s each on 16 vCPUs (AMD EPYC, Intel Xeon).", "r²SCAN+rVV10 elastic constants in VASP, 6 runs (100 atoms): 586 to 1,358 s each on 16 vCPUs (AMD EPYC, Intel Xeon).", "HSE06 levels in VASP, 4 runs (100 atoms): 154 to 309 s each on 16 vCPUs (AMD EPYC, Intel Xeon).", "r²SCAN optical spectrum in VASP, 4 runs (100 atoms): 671 to 814 s each on 16 vCPUs (AMD EPYC)."]}